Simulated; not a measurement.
{"formula": "Sn6SiO8", "space_group": "F-43m", "property": "surface energy and band edges", "of": {"face": "(2 1 0)", "terminations": ["O (out of SnO), with half a plane of Sn at 0.12 Å, Sn (out of SnO) at 0.20 Å and O at 0.60 Å beneath it as cut", "O (out of SnO), with half a plane of Sn at 0.12 Å, Sn (out of SnO) at 0.20 Å and O at 0.60 Å beneath it as cut"]}, "method": {"name": "r²SCAN on a slab", "program": "dft"}, "notes": ["The cut isn't flat, but goes round some atoms.", "The cut breaks 11.7 Sn–O (2.08 to 2.47 Å) bonds per nm², for the two new faces together.", "The slab's two sides end in the same planes, but their atoms may lie differently, so its energy and stress are their means, and any pair of numbers has one for each.", "The slab is bare and stoichiometric. A learned potential (PET-OMat) chose its cut and starting positions, from which r²SCAN relaxed it, with its middle held.", "The values leave out spin–orbit coupling.", "The remaining notes are on the crystal's structure and ground state.", "The gap in r²SCAN is typically 20 to 30% too narrow, by our tests."], "caution": "Some of these results are doubtful; see the notes after them.", "values": {"mean_surface_energy_J_per_m2": null, "ionisation_energy_eV": null, "electron_affinity_eV": null}, "structure": {"cell": {"a": 10.358}, "sites": [["Sn", "24f", 0.2411, 0, 0], ["Si", "4c", 0.25, 0.25, 0.25], ["O", "16e", 0.1579, 0.1579, 0.1579], ["O", "16e", 0.8964, 0.8964, 0.8964]], "relaxed_in": "r²SCAN", "starting_structure": "a calculated one from the Open Quantum Materials Database", "slab": {"atoms": 120, "thickness_A": 18.5, "surface_cell": {"a": 10.36, "b": 12.69, "gamma": 114.1}}}, "ground_state": {"method": "r²SCAN", "program": "dft", "energy_above_hull_meV_per_atom": 54, "magnetic_order": "none"}, "notes_on_the_results": {"notes": ["More than 3.5 Å below the face, neighbouring atoms move 0.6 Å against each other as the slab relaxes, so it may no longer be a piece of this crystal. So its figures are unreliable, and none is given as a value.", "The remaining notes are on the crystal's structure and ground state.", "Another structure of this formula, a measured one (COD 9010609) in space group P6_3mc, lies 9 meV per atom below the crystal."], "on_the_method": {"known_error": "None applies, since it gives no value."}}, "run_times": {"this_property": ["The learned potential PET-OMat, first guess at the structure, which DFT may not use (15 atoms): 9 s on 4 vCPUs (AMD EPYC).", "The learned potential PET-OMat, screening and relaxations of candidate slabs, 5 runs (at most 128 atoms): from 2.0 min (1 face) to 6.1 min (7 faces) on 16 vCPUs, summing to 17 min.", "r²SCAN relaxation in a fixed cell, 8 runs (cell with vacuum): from 11 s (30 atoms, 9 k-points, 6 steps) to 4.2 min (120 atoms, 4 k-points, 14 steps) on 16 vCPUs (AMD EPYC), summing to 9.2 min.", "r²SCAN single point, 16 runs: from 10 s (15 atoms, 45 k-points) to 2.5 min (15 atoms, 704 k-points) on 4 vCPUs (AMD EPYC), summing to 10 min.", "r²SCAN single point, 15 runs: from 12 s (15 atoms, 99 k-points) to 9.4 min (120 atoms, 32 k-points, cell with vacuum) on 16 vCPUs (AMD EPYC), summing to 38 min.", "r²SCAN single point with band energies, 4 runs (cell with vacuum): from 19 s (45 atoms, 9 k-points, bands at 11 k-points) to 3.8 min (120 atoms, 4 k-points, bands at 14 k-points) on 16 vCPUs, summing to 6.4 min.", "r²SCAN single point with band energies, 2 runs (15 atoms, bands at 1 k-point): 9 s (3×3×3 k-mesh) and 10 s (4×4×4 k-mesh) on 4 vCPUs (AMD EPYC).", "HSE06 single point (15 atoms, 4×4×4 k-mesh): 21 s on 16 vCPUs (AMD EPYC).", "HSE06 single point, 3 runs (cell with vacuum): from 3.0 min (30 atoms, 4 k-points) to 13 min (45 atoms, 4 k-points) on 16 vCPUs (AMD EPYC), summing to 23 min.", "Together these used 26 vCPU-hours.", "These runs were for 7 cuts of its faces together."]}}